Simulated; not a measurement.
{"formula": "ZnIn2O4", "space_group": "Fd-3m", "property": "point defect", "of": {"defect": "O vacancy"}, "method": {"name": "HSE06 supercell at one k-point, with the atoms held where r²SCAN left them after a search in PBEsol, and corrected for its size", "program": "VASP 6.6.1, with our DFT code for the band gap and the permittivities, and pydefect 0.10.1 for the correction", "known_error": "Seven anion vacancies' levels were 0.5 eV from measured ones on average."}, "notes": ["Charges from +2 to 0 were calculated, in a supercell of 84 atoms whose images lie 10.9 Å apart. There, at one mean-value k-point, away from Γ, VASP relaxed six defect structures with PBEsol, and then, with r²SCAN, the best at each charge that the defect held. A relaxation stops, often at its first step in the second functional, once it is predicted to gain under 4 meV more in the first or 8 meV in the second, and that gain is counted. One that runs out of steps may have up to 50 meV left. The size correction (after Kumagai and Oba) uses a static permittivity of 10.5.", "The remaining notes are on the crystal's structure and ground state.", "The gap of an oxide of Zn, Cd, In or tetravalent Sn in r²SCAN is often half the real one."], "caution": "Some of these results are doubtful; see the notes after them.", "structure": {"origin_choice": 2, "cell": {"a": 8.925}, "sites": [["Zn", "8a", 0.125, 0.125, 0.125], ["In", "16d", 0.5, 0.5, 0.5], ["O", "32e", 0.256, 0.256, 0.256]], "relaxed_in": "r²SCAN", "starting_structure": "a calculated one from the Materials Project"}, "values": {"host_band_gap_eV": 2.95, "stable_charges": [2, 1, 0], "further_charges_may_be_stable": true, "transition_levels": [{"charges": "+2/+1", "above_valence_band_eV": 2.31, "below_conduction_band_eV": 0.64}, {"charges": "+1/0", "above_valence_band_eV": 2.57, "below_conduction_band_eV": 0.38}]}, "ground_state": {"method": "r²SCAN", "program": "our DFT code", "energy_above_hull_meV_per_atom": 33, "magnetic_order": "none"}, "notes_on_the_results": {"notes": ["VASP then ran HSE06 on three of the defect's structures and on the perfect cell, with the atoms held. Those are the states that were stable in r²SCAN or might become so, and the hybrid hasn't tested any other charge. The valence-band top is the perfect cell's highest level, moved by r²SCAN's step from its k-point to the true top, and the gap of 3.0 eV is HSE06's by our DFT code.", "As the Fermi level rises through the gap, the defect's charge goes from +2 to +1, then 0. (+2/+1) lies 2.31 eV above the valence-band top and 0.64 eV below the conduction-band bottom. (+1/0) lies 2.57 eV above the valence-band top and 0.38 eV below the conduction-band bottom. No negative state was found to be stable in the gap.", "Counting from the valence-band top, the study from r²SCAN's energies, in the same gap, has (+2/+1) at 2.23 eV; (+1/0) at 2.55 eV.", "At a charge of +2, its nearest Zn (at first 2.02 Å away) moves about 0.65 Å outwards, and its 3 nearest In (at first 2.18 Å away) move about 0.2 Å outwards. At a charge of +1, with one unpaired electron and 61% of the atoms' spin on three O and three In, its nearest Zn (at first 2.02 Å away) moves about 0.6 Å outwards, and its 3 nearest In (at first 2.18 Å away) move about 0.05 Å outwards. At a charge of 0, its nearest Zn (at first 2.02 Å away) moves about 0.5 Å outwards, and its 3 nearest In (at first 2.18 Å away) move about 0.1 Å inwards.", "No run was made at a negative charge, since the search stops where PBEsol shows no level of the defect's own for more electrons, so such a state isn't ruled out.", "HSE06 often makes so wide a gap too narrow, by a few tenths of an eV or, in the widest, by over 2 eV, so levels may lie further from one edge or both than is given, and one just inside the true gap may be missed.", "The remaining notes are on the crystal's structure and ground state.", "Learned potentials relaxed some other structures of this formula and put them higher, and DFT didn't calculate them, so one may still be lower."]}, "run_times": {"this_property": ["Our DFT code, r²SCAN single point (14 atoms, 4×4×4 k-mesh): 4 s on 4 vCPUs (Intel Xeon 6975P-C).", "Our DFT code, HSE06 single point (14 atoms, 4×4×4 k-mesh): 18 s on 16 vCPUs (Intel Xeon).", "Our DFT code, r²SCAN single point with band energies (14 atoms, 5×5×5 k-mesh, bands at 4 k-points): 6 s on 4 vCPUs (Intel Xeon 6975P-C).", "Our DFT code, r²SCAN DFPT Γ-point phonons, permittivity and Born charges with their ground state (14 atoms, 5×5×5 k-mesh, further k-points of its own for the field's response): 2.7 min on 4 vCPUs (AMD EPYC).", "pydefect, finite-size charge corrections, 11 runs: 2 to 5 s each on 4 vCPUs, summing to 30 s.", "Its runs, timed or not, include those on the perfect crystal, and the semilocal search for the defect's structures."]}}